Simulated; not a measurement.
{"step": "H in the O vacancy → the vacancy + H on a nearby anion, in a cell of charge +1", "site": "a vacancy of O", "place": "1.8 Å into the amorphous HfO₂ from interface 2, the first interface of SiO₂ with HfO₂", "stack": "La-doped HfO₂/SiO₂ on Si(001)", "series": ["the reactions of one O vacancy (at O267, a vacancy of O) in a stack of La-doped HfO₂/SiO₂ on Si(001), by the reagent", "the step H in the O vacancy → the vacancy + H on a nearby anion, in a cell of charge +1, at the O vacancy of amorphous HfO₂ in a stack of La-doped HfO₂/SiO₂ on Si(001), by its depth at interface 2, the first interface of SiO₂ with HfO₂"], "model": "The clean cell has 287 atoms and is 10.9 × 10.9 Å in the plane. It repeats 16 Å of Si, 6 Å of amorphous SiO₂, 11 Å of amorphous HfO₂ and 6 Å of amorphous SiO₂, with no vacuum. The cell is a periodic stack of 16 Å of Si(001), at its own r²SCAN lattice in the plane, and 11 Å of amorphous HfO₂, of about 9.0 g/cm³, with 6 Å of amorphous SiO₂ between them on each side. Two La atoms (1.7×10¹⁴ cm⁻²) lie at each interface of the SiO₂ with the HfO₂, as a dipole layer. The channel's two faces have 24 Si–O and 4 Si–H bonds, and 2 Si–Si between their own atoms. The film has just enough oxygen to close every shell. The learned potentials NEP89 and PET-MAD melted the film and cooled it over about 160 ps, with restraints that kept the faces' chosen bonds, the layers and a small dipole, and kept it from crystallising. It was chosen from several such quenches for a clean gap and a weak field in the channel, in r²SCAN. r²SCAN made and undid 24 defects in it, to let it settle, and relaxed its atoms and its period. A real interface has many local structures, and this is only one model.", "method": "Plane-wave PAW DFT in our DFT code, with waves that fade out about a cutoff of 510 eV and end at 561, the one k-point (¼, ¼, ¼) and 0.01 eV of Gaussian smearing. A model of springs sketched routes for this step, with its possible partners and the sides from which they meet. A learned potential followed those, and proposed 4 routes. The meta-GGA r²SCAN took a single point at each one's top, and relaxed the ends of each, with all atoms free in a fixed lattice. It ran a climbing-image nudged elastic band of five inner images on 1 of them. The screened hybrid HSE06 then relaxed that route's ends and band again. The values in the double range-separated hybrid HISS are single points on HSE06's structures. A charge's periodic images are removed by this study's own solution of Komsa and Pasquarello's model for layered dielectrics. A band edge is the bulk's in the same functional, lined up by the potential in its layer. Every functional's start, top and end were solved with a search for lower electronic states. This is one step at one site of one model, and another mechanism can be lower. The energies have no vibrations, tunnelling or temperature.", "known_errors": "Against 10 measured activation energies of H₂'s reaction with dangling bonds and of the H's loss, with zero-point terms, HSE06 was 0.35 eV off on average (16% of their size). That missed our marks, but beat predicting no change between like cases. The others' mean misses were: HISS 0.36 eV (17%), r²SCAN 0.39 eV (18%). At the Si and Ge of a channel, its barriers counted from H₂ in the gas were on average 0.33 eV too low (21%), and its energies to free an H atom 0.48 eV too high (18%). Some of the measured barriers count from H₂ dissolved in the oxide, which could move that first error by 0.1 eV (6%) either way. Those are all in Si, SiGe, SiC or SiO₂, and no other material's, passivant's or step's energy was checked. In 162 cases drawn at random, a wider search from another seed found a top over 0.1 eV lower in r²SCAN for 11, by up to 1.05 eV (65% of its barrier). In 124 cases, VASP's r²SCAN barrier on the same structures differed by 0.01 eV on average (0.9%).", "notes": ["In r²SCAN another route's end, with the products placed otherwise, lies 0.29 eV under this one's, so the barrier from there is that much higher.", "The two paths differ in whether O198–Hf242, O198–Hf251, O123–Hf265 and Hf255–O278 change, so some of the functionals' spread may come from that."], "conventions": "The reaction energy is the end's less the start's. Each is this route's own local minimum, with the reactants or the products side by side, and their lowest form can lie well under it. Atoms keep their numbers in the clean stack, but for added ones and the site's own H, which follow those, and z runs across the layers. Each near atom is given in one periodic image, so a bond may cross the cell's edge. An IAO charge is an atom's charge in our DFT code's intrinsic atomic orbitals. This thin cell's gap is wider than the bulk's, so it can hold a carrier on atoms that it would leave in a thick layer.", "bonds_in_HSE06": {"broken": ["Hf137–H288", "O150–Hf255", "O198–Hf242", "La245–H288", "O278–Hf279", "Hf285–H288"], "formed": ["O126–Hf127", "O128–Hf285", "O198–Hf251", "O284–H288"]}, "barrier_eV": {"HSE06": 3.14, "HISS": 3.33, "r²SCAN": 3.15}, "reverse_barrier_eV": {"HSE06": 0.69, "HISS": 0.74, "r²SCAN": 0.69}, "reaction_energy_eV": {"HSE06": 2.45, "HISS": 2.59, "r²SCAN": 2.45}, "agreement_of_the_functionals": {"spread_of_the_barrier": "0.19 eV, or 6% of HSE06's barrier", "all_give_the_reaction_energy_one_sign": true}, "paths": {"HSE06": {"distance_along_it_angstrom": [0.0, 0.91, 1.95, 2.74, 3.49, 4.09, 4.77], "uncorrected_energy_eV": [0.0, 0.68, 3.15, 2.77, 2.5, 2.45, 2.44], "lengths_angstrom": {"O126–Hf127": [2.89, 2.75, 2.71, 2.69, 2.48, 2.33, 2.26], "O128–Hf285": [3.3, 3.06, 2.98, 2.91, 2.7, 2.52, 2.44], "Hf137–H288": [1.99, 2.39, 3.19, 3.97, 4.46, 4.53, 4.55], "O150–Hf255": [2.51, 2.58, 2.58, 2.59, 2.66, 2.85, 2.9], "O198–Hf242": [2.51, 2.57, 2.57, 2.59, 2.66, 2.75, 2.92], "O198–Hf251": [3.09, 3.03, 3.03, 3.0, 2.94, 2.86, 2.51], "La216–H288": [2.89, 2.44, 2.37, 2.65, 2.86, 2.86, 2.86], "La245–H288": [2.51, 2.46, 2.89, 3.21, 3.56, 3.61, 3.63], "O278–Hf279": [2.4, 2.47, 2.49, 2.52, 2.6, 2.76, 2.85], "O284–H288": [2.45, 2.0, 1.04, 0.97, 0.98, 0.99, 0.99], "Hf285–H288": [2.12, 2.05, 2.1, 2.41, 2.59, 2.63, 2.63]}}, "r²SCAN": {"distance_along_it_angstrom": [0.0, 0.74, 1.57, 2.38, 3.13, 3.9, 4.7], "uncorrected_energy_eV": [0.0, 0.07, 1.4, 3.15, 2.76, 2.49, 2.46], "lengths_angstrom": {"O123–Hf265": [3.05, 2.88, 2.82, 2.8, 2.77, 2.68, 2.68], "O126–Hf127": [2.84, 2.65, 2.6, 2.57, 2.53, 2.34, 2.25], "O128–Hf285": [3.24, 2.97, 2.82, 2.74, 2.65, 2.46, 2.38], "Hf137–H288": [1.97, 1.98, 2.6, 3.24, 3.98, 4.48, 4.53], "O150–Hf255": [2.46, 2.57, 2.58, 2.57, 2.58, 2.69, 3.02], "La216–H288": [2.9, 2.74, 2.39, 2.39, 2.65, 2.87, 2.88], "La245–H288": [2.51, 2.47, 2.46, 2.84, 3.16, 3.53, 3.58], "Hf255–O278": [3.03, 2.97, 2.99, 3.0, 3.0, 2.93, 2.72], "O278–Hf279": [2.4, 2.45, 2.49, 2.51, 2.52, 2.64, 2.89], "O284–H288": [2.44, 2.33, 1.77, 1.04, 0.97, 0.99, 0.99], "Hf285–H288": [2.1, 2.08, 1.98, 2.11, 2.44, 2.62, 2.63]}}}, "hydrogen's_vibrations_in_r²SCAN": {"moving_atoms_with_all_others_held": ["H288"], "harmonic_modes_per_cm": {"start": [801, 1244, 1465], "top": ["655i", 1321, 2330], "end": [905, 1093, 3035]}, "zero_point_energy_to_add_eV": {"barrier": {"H": 0.009, "D": 0.006}, "reverse_barrier": {"H": -0.086, "D": -0.061}, "reaction_energy": {"H": 0.094, "D": 0.067}}}, "rates": {"about": "Estimates as (kT/h) exp(−barrier/kT), with any zero-point term above, and with no entropy or tunnelling. They are for atoms that already lie as at that end, so the supply of a reactant isn't in them. A barrier under 0.15 eV has none, nor has a path with no top between its ends, or an end that is held or that lies over a dip. The isotope ratio is from the harmonic partition functions of the modes above. An error of 0.1 eV is a factor of 18 at 125 °C, and of 6 at 400 °C.", "forward at 125 °C": {"log10_per_second": {"HSE06": -26.9, "HISS": -29.3, "r²SCAN": -27.1}, "spread_in_decades": 2.4, "rate_over_that_with_D_for_every_moving_H": 1.0}, "forward at 400 °C": {"log10_per_second": {"HSE06": -10.4, "HISS": -11.9, "r²SCAN": -10.5}, "spread_in_decades": 1.5, "rate_over_that_with_D_for_every_moving_H": 1.2}, "reverse at 125 °C": {"log10_per_second": {"HSE06": 5.3, "HISS": 4.6, "r²SCAN": 5.3}, "spread_in_decades": 0.7, "rate_over_that_with_D_for_every_moving_H": 2.3}, "reverse at 400 °C": {"log10_per_second": {"HSE06": 8.6, "HISS": 8.3, "r²SCAN": 8.6}, "spread_in_decades": 0.3, "rate_over_that_with_D_for_every_moving_H": 1.8}}, "electrons_in_HSE06": {"gap of Si, eV": 1.13, "start": {"iao_charges": {"H288": -0.29, "Hf137": 1.46, "Hf285": 1.46, "La245": 1.29, "La216": 1.23, "O284": -0.69}, "localised orbitals over the valence edge of Si": [{"eV": 2.83, "spin": "both", "filling": 0.0, "largest_shares": {"Hf137": 0.14, "H288": 0.06, "La216": 0.04, "Hf287": 0.04}}]}, "top": {"iao_charges": {"H288": 0.27, "Hf137": 1.3, "Hf285": 1.31, "La245": 1.14, "La216": 1.15, "O284": -0.71}, "localised orbitals over the valence edge of Si": [{"eV": 0.48, "spin": "both", "filling": 1.0, "largest_shares": {"H288": 0.24, "Hf137": 0.2, "Hf285": 0.11, "La245": 0.08}}, {"eV": 2.82, "spin": "both", "filling": 0.0, "largest_shares": {"Hf137": 0.16, "La245": 0.06, "Hf287": 0.04, "La216": 0.04}}]}, "end": {"iao_charges": {"H288": 0.37, "Hf137": 1.26, "Hf285": 1.32, "La245": 1.14, "La216": 1.1, "O284": -0.68}, "localised orbitals over the valence edge of Si": [{"eV": 0.54, "spin": "both", "filling": 1.0, "largest_shares": {"Hf137": 0.26, "Hf285": 0.21, "La245": 0.09, "La216": 0.08}}, {"eV": 2.75, "spin": "both", "filling": 0.0, "largest_shares": {"Hf137": 0.21, "La216": 0.07, "La245": 0.06, "O225": 0.05}}]}}, "ends_in_HSE06": {"start": [{"atom": "H288", "bonds_angstrom": {"Hf137": 1.989, "Hf285": 2.124, "La245": 2.511}, "bond_angles_degrees": [111.4, 117.9, 126.5]}, {"atom": "Hf137", "bonds_angstrom": {"H288": 1.989, "O211": 2.012, "O123": 2.092, "O225": 2.097, "O253": 2.113, "O276": 2.238, "O237": 2.24}}, {"atom": "Hf285", "bonds_angstrom": {"O126": 1.95, "O284": 1.982, "O276": 2.041, "O149": 2.093, "H288": 2.124, "O226": 2.206}}, {"atom": "La245", "bonds_angstrom": {"O128": 2.289, "O176": 2.393, "H288": 2.511, "O207": 2.575, "O166": 2.603, "O200": 2.635, "O237": 2.691, "O186": 2.792}}, {"atom": "La216", "bonds_angstrom": {"O211": 2.284, "O284": 2.309, "O270": 2.452, "O176": 2.468, "O190": 2.626, "O193": 2.699, "O244": 2.861, "O237": 2.906}}, {"atom": "O284", "bonds_angstrom": {"Hf285": 1.982, "Hf127": 2.043, "La216": 2.309}, "bond_angles_degrees": [113.8, 115.4, 128.1]}], "end": [{"atom": "H288", "bonds_angstrom": {"O284": 0.987}}, {"atom": "Hf137", "bonds_angstrom": {"O211": 1.995, "O225": 2.13, "O253": 2.141, "O123": 2.194, "O276": 2.195, "O237": 2.264}}, {"atom": "Hf285", "bonds_angstrom": {"O276": 2.043, "O149": 2.093, "O126": 2.136, "O284": 2.141, "O226": 2.162, "O128": 2.444}}, {"atom": "La245", "bonds_angstrom": {"O128": 2.351, "O176": 2.389, "O237": 2.577, "O166": 2.606, "O200": 2.665, "O207": 2.675, "O186": 2.694}}, {"atom": "La216", "bonds_angstrom": {"O211": 2.299, "O284": 2.41, "O176": 2.453, "O270": 2.513, "O190": 2.674, "O193": 2.767, "O244": 2.797, "O237": 2.809}}, {"atom": "O284", "bonds_angstrom": {"H288": 0.987, "Hf285": 2.141, "Hf127": 2.174, "La216": 2.41}, "bond_angles_degrees": [104.6, 106.8, 106.9, 109.0, 112.9, 116.2]}]}, "near_atoms_in_HSE06_angstrom": {"start": {"H288": [-1.51, 0.29, -0.13], "O284": [0.83, 0.81, 0.4], "Hf285": [-0.65, 0.92, 1.71], "O176": [0.14, -1.54, -1.65], "La216": [0.69, 0.85, -1.91], "O149": [-0.35, -1.07, 2.28], "O147": [1.6, -2.43, 0.26], "La245": [-2.04, -2.07, -0.8], "Si206": [1.59, -2.17, -1.32], "Hf127": [2.68, 1.27, 1.12], "O211": [-0.8, 2.55, -1.58], "Hf137": [-2.55, 1.76, -0.99], "O219": [2.32, -0.53, 2.14], "O237": [-2.07, 0.09, -2.41], "O276": [-1.78, 2.47, 0.99], "O270": [2.64, 1.95, -0.89], "O190": [2.61, -0.94, -1.94], "O126": [0.51, 1.91, 2.92], "O128": [-3.01, -1.32, 1.13], "Hf152": [1.37, -2.28, 2.22], "O226": [-1.91, 0.87, 3.52], "O174": [4.2, 0.24, 0.4], "O225": [-4.01, 1.5, 0.5], "Hf243": [-1.0, -1.07, 4.27], "Si235": [2.99, 3.19, -1.82], "O193": [1.91, 2.97, -3.05], "O244": [0.59, 0.5, -4.75], "Hf197": [-0.35, 2.27, 4.71], "O278": [-0.07, 0.29, 5.37], "Hf242": [2.06, 5.11, 1.27], "Hf255": [2.67, 1.15, 6.38], "O198": [3.5, 5.18, 3.33], "Hf251": [1.89, 4.49, 5.87], "Hf279": [-0.24, -0.69, 7.55], "O150": [3.73, -0.82, 7.52]}, "top, those over 0.1 Å from the start": {"H288": [0.0, 0.0, 0.0], "O284": [0.76, 0.6, 0.35], "Hf285": [-0.87, 0.84, 1.72], "O176": [0.16, -1.47, -1.72], "La216": [0.66, 0.91, -2.09], "La245": [-2.01, -1.92, -0.79], "Hf127": [2.59, 1.28, 1.19], "O270": [2.44, 2.02, -0.82], "O126": [0.48, 1.85, 2.78], "O128": [-3.0, -1.17, 1.19], "O174": [4.17, 0.39, 0.44]}, "end, those over 0.1 Å from the start": {"H288": [1.04, -0.59, 0.41], "O284": [0.78, 0.36, 0.36], "Hf285": [-0.99, 0.66, 1.52], "O176": [0.05, -1.51, -1.71], "La216": [0.48, 0.89, -1.97], "O147": [1.55, -2.17, 0.26], "La245": [-2.14, -1.86, -0.82], "Si206": [1.52, -2.08, -1.35], "Hf127": [2.39, 1.41, 1.38], "O211": [-0.95, 2.67, -1.69], "O219": [2.28, -0.48, 2.26], "O237": [-2.17, 0.12, -2.48], "O270": [2.21, 2.14, -0.65], "O190": [2.51, -0.85, -1.97], "O126": [0.49, 1.83, 2.53], "O128": [-2.81, -0.95, 1.24], "O174": [4.03, 0.5, 0.53], "O225": [-4.18, 1.69, 0.43], "Hf243": [-0.91, -0.99, 4.31], "Si235": [2.8, 3.25, -1.63], "O193": [1.84, 3.08, -2.96], "Hf197": [-0.29, 2.34, 4.42], "O278": [0.12, 0.47, 5.11], "Hf242": [1.93, 5.15, 1.18], "Hf255": [2.66, 1.24, 6.28], "O198": [3.45, 5.19, 3.67], "Hf251": [2.05, 4.56, 5.66], "Hf279": [-0.15, -0.73, 7.69], "O150": [3.91, -1.04, 7.58]}}, "run_times": ["r²SCAN relaxation in our DFT code (287 atoms): 182 s on 16 vCPUs (AMD EPYC).", "r²SCAN single point with a search for lower states in our DFT code, 4 runs (287 atoms): 214 to 1,193 s each on 32 vCPUs (AMD EPYC, Intel Xeon).", "sketches of the reaction's routes from a model of springs: 6 s on 2 vCPUs (AMD EPYC).", "searches for saddles and their ends with a learned potential, and not DFT (287 atoms): 37 s on one shared H100.", "r²SCAN single point in our DFT code, 4 runs (287 atoms): 101 to 159 s each on 16 vCPUs (AMD EPYC, Intel Xeon).", "r²SCAN relaxation of a reaction's end in our DFT code, 8 runs (287 atoms): 227 to 639 s each on 16 vCPUs (AMD EPYC, Intel Xeon, Intel Xeon 6975P-C).", "r²SCAN elastic band in our DFT code (287 atoms): 1,283 s on 32 vCPUs (AMD EPYC 9755).", "HSE06 relaxation in our DFT code (287 atoms): 473 s on 32 vCPUs (AMD EPYC).", "HSE06 single point with a search for lower states in our DFT code (287 atoms): 79 s on one H200.", "HSE06 relaxation of a reaction's end in our DFT code, 2 runs (287 atoms): 27 to 44 s each on one H100.", "HSE06 elastic band in our DFT code (287 atoms): 168 s on one H100.", "HSE06 single point with a search for lower states in our DFT code, 3 runs (287 atoms): 73 to 96 s each on one H100.", "HISS single point with a search for lower states in our DFT code, 3 runs (287 atoms): 113 to 126 s each on one H100.", "HISS single point with a search for lower states in our DFT code (287 atoms): 97 s on one H200.", "r²SCAN displacements of hydrogen in our DFT code, 3 runs (287 atoms): 603 to 1,493 s each on 16 vCPUs (Intel Xeon)."]}